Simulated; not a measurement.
{"formula": "Hf2N2S", "space_group": "Immm", "property": "point defect", "of": {"defect": "Nb on Hf's site"}, "method": {"name": "r²SCAN supercell at one k-point, searched from several starting structures in PBEsol, relaxed in VASP, given its energies by single points in our DFT code, corrected for its size, and set against HSE06's band edges", "program": "VASP 6.6.1 for the supercells' structures, with our DFT code for their energies, our DFT code for the band edges and the permittivity, and pydefect 0.10.1 for the correction", "known_error": "Twenty donors' levels were 0.15 eV from measured ones on average, but the seven deeper than 0.1 eV were 0.4 off and the worst 1.4; formation energies were 0.5 eV off for Schottky and Frenkel pairs, nearly all in halides, and a like calculation of neutral oxygen vacancies was 0.8 eV off. All those tests but the oxygen vacancies' had VASP's energies for the supercells, and not our DFT code's. The cells weren't relaxed again in our DFT code, which would usually change the energies only slightly. A capture's relaxation and emission peak are more sensitive to that."}, "notes": ["Charges from +1 to −3 were calculated, in a supercell of 60 atoms whose images lie 10.7 Å apart. There, at one mean-value k-point, away from Γ, VASP relaxed 21 defect structures with PBEsol, and then, with r²SCAN, the best at each charge that the defect held. A relaxation stops, often at its first step in the second functional, once it is predicted to gain under 4 meV more in the first or 8 meV in the second, and that gain is counted. One that runs out of steps may have up to 50 meV left. The size correction (after Kumagai and Oba) uses a static permittivity of 11 to 45 by axis.", "The remaining notes are on the crystal's structure and ground state.", "A real form can lie above another if it is made at high pressure or temperature. DFT can also misrank two forms, as r²SCAN puts rutile above anatase, and hcp Co above bcc.", "The gap in r²SCAN is typically 20 to 30% too narrow, by our tests."], "caution": "Some of these results are doubtful; see the notes after them.", "values": {"host_band_gap_eV": 3.2, "stable_charges": [1, 0, -1, -3], "further_charges_may_be_stable": true, "transition_levels": [{"charges": "+1/0", "above_valence_band_eV": 2.21, "below_conduction_band_eV": 0.99}, {"charges": "0/-1", "above_valence_band_eV": 2.49, "below_conduction_band_eV": 0.72}, {"charges": "-1/-3", "above_valence_band_eV": 3.04, "below_conduction_band_eV": 0.16}], "formation_energy_with_fermi_level_at_valence_band_top_eV": {"+1": -1.03, "0": 1.18, "-1": 3.67, "-2": 6.74, "-3": 9.75}, "formation_energy_with_fermi_level_in_mid_gap_eV": 0.57, "growth_for_these_energies": {"favours_the_defect": "most", "chemical_potentials_from_elements_at_0_K_eV": {"Nb": -1.63, "Hf": -3.28}, "in_equilibrium_with": ["N₂ gas at 1000 K and 1 bar", "solid NbN from the Materials Project", "solid Nb₂S₃ from our own calculations"]}, "unpaired_electrons": {"+1": 0, "0": 1, "-1": 2, "-3": 0}, "capture_of_a_carrier": {"charge_before": 0, "captures": "hole", "zero_phonon_line_eV": 2.21, "relaxation_energy_eV": 0.58, "mean_phonon_energy_meV": 64, "huang_rhys_factor": null, "classical_barrier_to_nonradiative_capture_eV": null, "emission_peak_if_radiative_eV": 1.63, "emission_width_at_300_K_eV": 0.49}}, "structure": {"cell": {"a": 3.504, "b": 4.13, "c": 11.454}, "sites": [["Hf", "4i", 0, 0, 0.174], ["N", "4j", 0.5, 0, 0.2786], ["S", "2b", 0, 0.5, 0.5]], "relaxed_in": "r²SCAN", "starting_structure": "a calculated one from the Materials Project"}, "ground_state": {"method": "r²SCAN", "program": "our DFT code", "energy_above_hull_meV_per_atom": 44, "magnetic_order": "none"}, "notes_on_the_results": {"notes": ["Aligned by the mean electrostatic potential, HSE06's valence-band top lies 0.43 eV below r²SCAN's, and its conduction-band bottom 0.27 eV above r²SCAN's, whose gap is 2.51 eV with the supercell's settings. These values leave out spin–orbit coupling, which hardly changes the ground state's gap. Unless it is said below, a deep level stays put while those edges move, so its depth changes by that edge's shift.", "The formation energies and levels are from single points in our DFT code with r²SCAN, at the same k-point, on the structures that VASP relaxed: the perfect cell's and the defect's at charges of +1, 0, −1, −2 and −3. The elements' energies are our DFT code's too, as the chemical potentials are. The structures, the spins, the orbitals that decide which states count and the relaxation that follows a capture are VASP's. So are r²SCAN's own gap and band edges above.", "The level (−1/−3) takes more than one electron at once, but there the charge −2 lies 0.03 eV higher, so near that a negative U isn't shown.", "At a charge of +1, it has 4 N at 2.03 to 2.08 Å and 2 S at 2.65 Å, where Hf had 4 N at 2.13 Å and 2 S at 2.65 Å. At a charge of 0, with one unpaired electron and 83% of the atoms' spin on one Nb, it has 4 N at 2.10 to 2.18 Å and 2 S at 2.66 Å, where Hf had 4 N at 2.13 Å and 2 S at 2.65 Å. At a charge of −1, with two unpaired electrons and 82% of the atoms' spin on one Nb, it has 4 N at 2.17 to 2.27 Å and 2 S at 2.64 Å, where Hf had 4 N at 2.13 Å and 2 S at 2.65 Å. At a charge of −3, it has 4 N at 2.17 to 2.50 Å and 2 S at 2.47 to 2.93 Å, where Hf had 4 N at 2.13 Å and 2 S at 2.65 Å, and lies 0.4 Å off the site.", "At a charge of 0 the defect can capture a hole from the valence-band top, which frees 2.21 eV. The atoms then move, by 1.8 amu^½ Å in mass-weighted distance, and give 0.58 eV to phonons, so the emission peaks at 1.63 eV. Of that relaxation, 0.18 eV is the correction for the cell's size, mostly for the ions' polarisation beyond it. The motion and its forces are only those within the cell. By the forces that set off that motion, the phonons' mean energy is 64 meV. That makes the band 0.45 eV wide at half its height in the cold, and 0.49 eV at 300 K. The classical barrier to capture and the Huang–Rhys factor are too sensitive to the small forces that were left on the initial structure to be given. Any error in HSE06's gap passes into these energies. Stiff modes rule the phonons' mean energy, so a Huang–Rhys factor made from it would be a lower bound. This isn't the light of a transition within Nb's own d or f shells, which wasn't calculated. In our tests in GaN, this method's emission peaks were 0.15 to 0.9 eV too low.", "Where Nb has a partly filled d or f shell, its levels are less sure, since r²SCAN misplaces such a shell. That near the conduction-band bottom, and at so high a charge, (−1/−3) may not lie in the gap at all, given the error of the correction for the cell's size.", "N₂ is taken as no richer than at 1000 K and 1 bar, and all else is at 0 K. With the Fermi level less than 1.03 eV above the valence-band top its energy is below zero, so it would form until it had pushed the Fermi level back.", "The level (−1/−3) lies inside r²SCAN's own conduction band, and would leave the gap if it moved with that edge to HSE06's. Each charge's spin was chosen at a k-point that splits degenerate levels, and in PBEsol unless another came close there, so a higher one may be the true one. Only the nearest neighbours are listed, so longer bonds may be left out. HSE06 often makes so wide a gap too narrow, by a few tenths of an eV or, in the widest, by over 2 eV, so levels may lie further from one edge or both than is given, and one just inside the true gap may be missed. The edges' error also passes into the formation energies of charged states, and of those with a shallow or localised carrier.", "The remaining notes are on the crystal's structure and ground state.", "The crystal lies 44 meV per atom above another structure of this formula, one built by analogy with a form of Zr₂N₂S, in space group P6_3/mmc."]}, "run_times": {"this_property": ["Our DFT code, r²SCAN single point (5 atoms, 144 k-points): 6 s on 4 vCPUs (AMD EPYC).", "Our DFT code, HSE06 single point with band energies (5 atoms, 144 k-points, bands at 3 k-points): 44 s on 16 vCPUs (AMD EPYC).", "Our DFT code, r²SCAN single point with band energies (5 atoms, 243 k-points, bands at 4 k-points): 6 s on 4 vCPUs (AMD EPYC).", "Our DFT code, r²SCAN DFPT Γ-point phonons, permittivity and Born charges with their ground state (5 atoms, 200 k-points, further k-points of its own for the field's response): 25 s on 16 vCPUs (AMD EPYC).", "pydefect, finite-size charge corrections, 27 runs: 2 to 3 s each on 4 vCPUs, summing to 64 s.", "Our DFT code, r²SCAN single point, 6 runs (60 atoms, 1 k-point): from 29 s (charged cell) to 2.0 min (spin-polarised) on 4 vCPUs (Intel Xeon), summing to 7.8 min.", "Its runs, timed or not, include those on the perfect crystal, and any on an element, but not those behind its hull of competing phases."]}}